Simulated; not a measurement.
{"formula": "Cs3Sb", "space_group": "Fm-3m", "property": "electronic permittivity and Born charges", "method": {"name": "HSE06 perturbation theory, with the ions held, on the structure from r²SCAN+rVV10", "program": "dft", "known_error": "In our tests of HSE06 on 19 crystals without moments, the electronic permittivity was typically 2% from the measured one, and at worst 35% too low."}, "notes": ["The indices and the reflectance, at normal incidence, hold well below the gap and above the vibrations, and the polarisability is by Clausius and Mossotti's relation.", "Tensors have x along a and y in the plane of a and b, and a Born tensor is that of the atom at its site's listed position, with a row for each direction of the field. An element's sites are numbered in the structure's order.", "The structure's stability wasn't tested in HSE06.", "The values leave out spin–orbit coupling.", "The remaining notes are on the crystal's structure and ground state.", "The gap in r²SCAN+rVV10 is typically 20 to 30% too narrow, by our tests.", "With spin–orbit coupling a gap in r²SCAN+rVV10 is usually too narrow, so it needn't be nearer the real one than the gap without."], "caution": "Some of these results are doubtful; see the notes after them.", "structure": {"cell": {"a": 9.084}, "sites": [["Cs", "4a", 0, 0, 0], ["Cs", "8c", 0.25, 0.25, 0.25], ["Sb", "4b", 0.5, 0.5, 0.5]], "relaxed_in": "r²SCAN+rVV10", "starting_structure": "a calculated one from the Materials Project"}, "values": {"electronic_permittivity": 6.45, "refractive_index": 2.54, "principal_refractive_indices": [2.54, 2.54, 2.54], "birefringence": 0.0, "reflectance_below_the_gap": 0.189, "electronic_polarisability_Å3_per_formula_unit": 28.9, "electronic_permittivity_tensor": [[6.45, 0, 0], [0, 6.45, 0], [0, 0, 6.45]], "born_charges_e": [{"site": "Cs1", "mean": 1.43}, {"site": "Cs2", "mean": 0.86}, {"site": "Sb", "mean": -3.16}]}, "measured": ["Measured on Cs3Sb (phase not stated): refractive index 3.61 (at 1064 nm).", "Measured on Cs3Sb (phase not stated): refractive index 1.98 (at 405 nm)."], "ground_state": {"method": "r²SCAN+rVV10", "program": "dft", "energy_above_hull_meV_per_atom": 5, "magnetic_order": "none"}, "notes_on_the_results": {"notes": ["Where the gap without exact exchange is narrow or closed, as it is here, HSE06's electronic permittivity can be far off.", "The remaining notes are on the crystal's structure and ground state.", "The crystal lies 5 meV per atom above another structure of this formula, one from our own calculations in space group Pmmn."]}, "run_times": {"this_property": ["HSE06 single point (4 atoms, 4×4×4 k-mesh): 10 s on 16 vCPUs (Intel Xeon).", "HSE06 DFPT permittivity and Born charges with their ground state (4 atoms, 4×4×4 k-mesh, further k-points of its own for the field's response): 42 s on 32 vCPUs (Intel Xeon).", "Together these used 25 vCPU-minutes."]}}